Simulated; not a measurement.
{"formula": "Ba4Zr3TiO12", "space_group": "I4mm", "property": "electronic permittivity and Born charges", "method": {"name": "HSE06 perturbation theory, with the ions held, on the structure from r²SCAN", "program": "dft", "known_error": "In our tests of HSE06 on 19 crystals without moments, the electronic permittivity was typically 2% from the measured one, and at worst 35% too low."}, "notes": ["Those differ slightly, which adds to the error of any difference between the runs, and can by itself fail a check.", "The indices and the reflectance, at normal incidence, hold well below the gap and above the vibrations, and the polarisability is by Clausius and Mossotti's relation. A single permittivity is a mean over directions, and the single index and the reflectance follow from the mean electronic permittivity. The principal indices are listed lowest first, and the birefringence is their spread.", "Tensors have x along a and y in the plane of a and b, and a Born tensor is that of the atom at its site's listed position, with a row for each direction of the field. An element's sites are numbered in the structure's order.", "The remaining notes are on the crystal's structure and ground state.", "In a wide-gap oxide of Ti, V, Nb, Ta, Mo or W, the gap in r²SCAN is typically 0 to 15% below the measured edge of absorption, by our tests."], "caution": "Some of these results are doubtful; see the notes after them.", "structure": {"cell": {"a": 8.302, "c": 8.323}, "sites": [["Ba", "8c", 0.2495, 0.2495, 0], ["Zr", "2a", 0, 0, 0.2465], ["Zr", "4b", 0, 0.5, 0.2521], ["Ti", "2a", 0, 0, 0.7446], ["O", "2a", 0, 0, -0.0012], ["O", "2a", 0, 0, 0.5141], ["O", "4b", 0, 0.5, 0.0032], ["O", "8d", 0.2421, 0, 0.7533], ["O", "8d", 0.25, 0, 0.2558]], "relaxed_in": "r²SCAN", "starting_structure": "an ordered model of a disordered alloy, made by putting other elements into a structure from the Materials Project or the Crystallography Open Database and relaxing it with the learned potential PET-OMat"}, "values": {"electronic_permittivity": 4.47, "refractive_index": 2.11, "principal_refractive_indices": [2.108, 2.116, 2.116], "birefringence": 0.008, "reflectance_below_the_gap": 0.128, "electronic_polarisability_Å3_per_formula_unit": 36.7, "electronic_permittivity_tensor": [[4.48, 0, 0], [0, 4.48, 0], [0, 0, 4.45]], "born_charges_e": [{"site": "Ba", "mean": 2.72, "tensor": [[2.72, 0.09, 0.1], [0.09, 2.72, 0.1], [0.1, 0.1, 2.73]]}, {"site": "Zr1", "mean": 6.01, "tensor": [[5.97, 0, 0], [0, 5.97, 0], [0, 0, 6.1]]}, {"site": "Zr2", "mean": 6.08, "tensor": [[6.29, 0, 0], [0, 5.99, 0], [0, 0, 5.97]]}, {"site": "Ti", "mean": 6.13, "tensor": [[6.2, 0, 0], [0, 6.2, 0], [0, 0, 6.0]]}, {"site": "O1", "mean": -2.89, "tensor": [[-1.98, 0, 0], [0, -1.98, 0], [0, 0, -4.71]]}, {"site": "O2", "mean": -2.92, "tensor": [[-1.92, 0, 0], [0, -1.92, 0], [0, 0, -4.9]]}, {"site": "O3", "mean": -2.93, "tensor": [[-2.04, 0, 0], [0, -2.04, 0], [0, 0, -4.7]]}, {"site": "O4", "mean": -2.96, "tensor": [[-4.95, 0, -0.06], [0, -1.97, 0], [-0.08, 0, -1.96]]}, {"site": "O5", "mean": -2.93, "tensor": [[-4.71, 0, -0.05], [0, -2.04, 0], [-0.04, 0, -2.02]]}]}, "ground_state": {"method": "r²SCAN", "program": "dft", "energy_above_hull_meV_per_atom": 10, "magnetic_order": "none"}, "notes_on_the_results": {"notes": ["The field's k-mesh was a little too coarse. So HSE06's response is corrected by two thirds of the change that r²SCAN shows from that mesh to a converged one, since HSE06's electronic permittivity changed by about that share in our tests. Uncorrected, the mean electronic permittivity is 4.39.", "The structure's stability wasn't tested in HSE06. In r²SCAN a vibration at Γ is imaginary, at 68i cm⁻¹."]}, "run_times": {"this_property": ["HSE06 single point (20 atoms, 2×2×2 k-mesh): 16 s on 16 vCPUs (AMD EPYC).", "HSE06 DFPT permittivity and Born charges with their ground state (20 atoms, 2×2×2 k-mesh): 3.4 min on 16 vCPUs (AMD EPYC).", "r²SCAN DFPT permittivity and Born charges with their ground state (20 atoms, 2×2×2 k-mesh): 78 s on 4 vCPUs (AMD EPYC).", "r²SCAN DFPT permittivity and Born charges with their ground state (20 atoms, 32 k-points, 32-point k-mesh for the density and further k-points of its own for the field's response): 20 s on 16 vCPUs (AMD EPYC).", "Together these used 69 vCPU-minutes."]}}